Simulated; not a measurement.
{"formula": "NiPtIrO6", "space_group": "P-31c", "property": "magnetic ground state among collinear orders", "method": {"name": "r²SCAN", "program": "dft", "known_error": "On oxides and halides that come out as metals without a U in our tests, it told rightly whether a magnet has a net moment or is an antiferromagnet in 25 of 44, and gave moments to 32 of 38 that have no magnetic order. Its competing phases and elements may have used any of our builds. Put on one zero, their energies agreed within 0.13 meV per atom in nine of ten, but about one magnetic run in fifty ended in another state."}, "notes": ["The moments are spins alone, and a site's is that within a sphere whose radius is about 0.4 of its atom's shortest bond. That holds only a third to three quarters of a 4d or 5d ion's spin.", "The values with spin–orbit coupling rest on a further run, with no atom moved and the spins started along c. All the others leave it out.", "In our tests r²SCAN made most magnetic metals' net moments too large, a few by over half. A weak moment can be several times too large, and even a large one may not be real.", "Without a U, r²SCAN can turn an insulating oxide or halide with moments into a metal.", "The magnetic orders were compared without spin–orbit coupling, which is strong on Ir, and can change which is lowest."], "caution": "Some of these results are doubtful; see the notes after them.", "structure": {"cell": {"a": 5.076, "c": 8.552}, "sites": [["Ni", "2b", 0, 0, 0], ["Pt", "2c", "1/3", "2/3", 0.25], ["Ir", "2d", "2/3", "1/3", 0.25], ["O", "12i", 0.0077, 0.3507, 0.6261]], "relaxed_in": "r²SCAN", "starting_structure": "a calculated one from the Alexandria database"}, "values": {"magnetic_order": "ferrimagnetic", "kind_of_order_is_decided_in_this_method": false, "net_moment_μB_per_formula_unit": 1.0, "magnetisation_T": 0.12, "site_moments_μB": {"Ni": -1.49, "Pt": 0.11, "Ir": 0.9, "O": 0.17}, "spin_polarisation_at_fermi_level_percent": -82, "whole_band_gap_of_the_insulating_spin_eV": 1.68, "with_spin_orbit": {"sizes_of_spin_moments_μB": {"Ni": 1.5, "Ir": 0.81, "O": 0.15}, "net_spin_moment_μB_per_formula_unit": 0.71}, "without_it_on_the_same_k_points": {"sizes_of_spin_moments_μB": {"Ni": 1.49, "Ir": 0.9, "O": 0.17}, "net_spin_moment_μB_per_formula_unit": 1.0}, "list_of_orders": [{"order": "the ground state's order (spins opposed in all of the Ir–Ni pairs at 3.63 Å, none of the Ni–Ni pairs at 5.09 Å and none of the Ir–Ir pairs at 5.18 Å)", "energy_meV_per_magnetic_atom": -8.3}, {"order": "spins opposed in half of the Ir–Ni pairs at 3.63 Å, none of the Ni–Ni pairs at 5.09 Å and none of the Ir–Ir pairs at 5.18 Å", "energy_meV_per_magnetic_atom": -5.8}, {"order": "spins opposed in 2/3 of the Ir–Ni pairs at 3.63 Å, 2/3 of the Ni–Ni pairs at 5.09 Å and 2/3 of the Ir–Ir pairs at 5.18 Å", "energy_meV_per_magnetic_atom": -5.0}, {"order": "parallel spins", "energy_meV_per_magnetic_atom": 0}]}, "ground_state": {"method": "r²SCAN", "program": "dft", "energy_above_hull_meV_per_atom": 121}, "notes_on_the_results": {"notes": ["By their coarse meshes of k-points, the list's energies can be several meV off.", "The polarisation is averaged over about 0.1 eV, and is negative since it favours the minority spin.", "The magnetic order is undecided, since the lowest states are too close to rank with confidence. One of them has opposed spins and no net moment, and the values are for another. Spins are opposed in all of the Ir–Ni pairs at 3.63 Å and in none of the Ni–Ni pairs at 4.28 Å.", "This is the lowest state found from 23 collinear starts. The list's distances and energies, per Ni or Ir atom, are from rougher runs with fewer k-points, on the structure relaxed from parallel spins. With the two compared states relaxed and with the full k-points, this state lies 18.0 meV per Ni or Ir atom below parallel spins. The list leaves out further states, from −2.7 up.", "The Ni and Ir ions lie on a symmetry axis and, by a rough count from the net moment, may have their d level partly filled, and no run started from a Jahn–Teller distortion that alternates from ion to ion. So r²SCAN could have missed a gap that needs such a distortion, or an order of the orbitals or charges.", "It is a half-metal, with its gap in the majority spin. The polarisation's average reaches an edge of that gap, so the polarisation isn't a half-metal's 100% in the other spin, and the crystal may only be near one.", "Spin–orbit coupling takes the ground state's density of states at the Fermi level from 0.19 to 0.33 per eV per atom."]}}